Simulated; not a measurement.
{"formula": "YCr2Al20", "space_group": "Fd-3m", "property": "shifts of the vibrations at Γ with pressure", "method": {"name": "harmonic modes at Γ, from force constants by displacements in r²SCAN, in cells with 2% less and more volume, with the shape and atoms relaxed, in the same magnetic order", "program": "The DFT code, with our own scripts for the modes and their slopes", "known_error": "In our only test on a metal, Sb, the slope was nearly twice the measured one, while in 14 insulators without moments, half of 62 measured slopes, all under 10 cm⁻¹ per GPa, were met within 0.4."}, "notes": ["A Grüneisen parameter is −d ln ν/d ln V, and a slope is that times the frequency over the bulk modulus, both at zero pressure and 0 K.", "In our tests, two codes' Grüneisen parameters differed by up to 0.15 for lines above 170 cm⁻¹, and mostly by up to 0.4 for those from 90 to 150, and none under 90 was compared. For a line near 90 cm⁻¹ that pressure softens fast, they were −5.9 and −4.4.", "In our tests on 20 non-magnetic metals in r²SCAN, 1.5 times the k-points along each axis changed the highest line's Grüneisen parameter by 3% or less in 18, and by 10 and 14% in the other two.", "The k-points can move a metal's low modes far: in our tests a denser mesh raised one by half in one metal, and made a large imaginary one real in another.", "The remaining notes are on the crystal's structure and ground state.", "r²SCAN puts the magnetic metals Cr, Fe and Co too low in energy beside many of their compounds, so one that has been made can seem unstable, most of all where that element is among its competing phases.", "r²SCAN can give a metal moments that are too large, or that the real one lacks, and can choose the wrong order."], "caution": "Some of these results are doubtful; see the notes after them.", "values": {"highest_mode_slope_cm-1_per_GPa": 7.0, "highest_mode_gruneisen_parameter": 1.55, "least_gruneisen_parameter_of_modes_from_50_cm-1": 0.6, "modes": [{"frequency_cm-1": 94, "symmetry": "A2g", "allowed_in": "neither Raman nor infrared", "gruneisen_parameter": 0.6, "slope_cm-1_per_GPa": 0.6, "kinetic_energy_and_motion": "Al 100%"}, {"frequency_cm-1": 96, "symmetry": "T2u", "allowed_in": "neither Raman nor infrared", "gruneisen_parameter": 2.3, "slope_cm-1_per_GPa": 2.3, "kinetic_energy_and_motion": "Al 92%"}, {"frequency_cm-1": 111, "symmetry": "Eu", "allowed_in": "neither Raman nor infrared", "gruneisen_parameter": 4.1, "slope_cm-1_per_GPa": 4.8, "kinetic_energy_and_motion": "Al 99%"}, {"frequency_cm-1": 112, "symmetry": "T1u", "allowed_in": "infrared", "gruneisen_parameter": 2.9, "slope_cm-1_per_GPa": 3.5, "kinetic_energy_and_motion": "Y 68%, Al 28%"}, {"frequency_cm-1": 119, "symmetry": "T2g", "allowed_in": "Raman", "gruneisen_parameter": 2.6, "slope_cm-1_per_GPa": 3.3, "kinetic_energy_and_motion": "Y 90%"}, {"frequency_cm-1": 120, "symmetry": "T2u", "allowed_in": "neither Raman nor infrared", "gruneisen_parameter": 3.3, "slope_cm-1_per_GPa": 4.2, "kinetic_energy_and_motion": "Al 97%"}, {"frequency_cm-1": 124, "symmetry": "T1u", "allowed_in": "infrared", "gruneisen_parameter": 3.5, "slope_cm-1_per_GPa": 4.7, "kinetic_energy_and_motion": "Al 85%"}, {"frequency_cm-1": 126, "symmetry": "T1g", "allowed_in": "neither Raman nor infrared", "gruneisen_parameter": 1.6, "slope_cm-1_per_GPa": 2.1, "kinetic_energy_and_motion": "Al 100%"}, {"frequency_cm-1": 157, "symmetry": "Eg", "allowed_in": "Raman", "gruneisen_parameter": 1.8, "slope_cm-1_per_GPa": 3.0, "kinetic_energy_and_motion": "Al 100%"}, {"frequency_cm-1": 162, "symmetry": "T2u", "allowed_in": "neither Raman nor infrared", "gruneisen_parameter": 1.7, "slope_cm-1_per_GPa": 2.9, "kinetic_energy_and_motion": "Al 79%, Cr 21%"}, {"frequency_cm-1": 163, "symmetry": "Eu", "allowed_in": "neither Raman nor infrared", "gruneisen_parameter": 1.5, "slope_cm-1_per_GPa": 2.7, "kinetic_energy_and_motion": "Al 87%"}, {"frequency_cm-1": 170, "symmetry": "T2g", "allowed_in": "Raman", "gruneisen_parameter": 1.63, "slope_cm-1_per_GPa": 3.0, "kinetic_energy_and_motion": "Al 96%"}, {"frequency_cm-1": 176, "symmetry": "T1g", "allowed_in": "neither Raman nor infrared", "gruneisen_parameter": 1.4, "slope_cm-1_per_GPa": 2.6, "kinetic_energy_and_motion": "Al 100%"}, {"frequency_cm-1": 179, "symmetry": "T1g", "allowed_in": "neither Raman nor infrared", "gruneisen_parameter": 1.82, "slope_cm-1_per_GPa": 3.5, "kinetic_energy_and_motion": "Al 100%"}, {"frequency_cm-1": 181, "symmetry": "T1u", "allowed_in": "infrared", "gruneisen_parameter": 1.95, "slope_cm-1_per_GPa": 3.8, "kinetic_energy_and_motion": "Al 93%"}, {"frequency_cm-1": 195, "symmetry": "A1u", "allowed_in": "neither Raman nor infrared", "gruneisen_parameter": 2.0, "slope_cm-1_per_GPa": 4.2, "kinetic_energy_and_motion": "Al 100%"}, {"frequency_cm-1": 198, "symmetry": "Eu", "allowed_in": "neither Raman nor infrared", "gruneisen_parameter": 1.77, "slope_cm-1_per_GPa": 3.8, "kinetic_energy_and_motion": "Al 59%, Cr 41%"}, {"frequency_cm-1": 198, "symmetry": "T2u", "allowed_in": "neither Raman nor infrared", "gruneisen_parameter": 1.74, "slope_cm-1_per_GPa": 3.7, "kinetic_energy_and_motion": "Al 61%, Cr 39%"}, {"frequency_cm-1": 201, "symmetry": "T2g", "allowed_in": "Raman", "gruneisen_parameter": 1.74, "slope_cm-1_per_GPa": 3.7, "kinetic_energy_and_motion": "Al 98%"}, {"frequency_cm-1": 205, "symmetry": "T2u", "allowed_in": "neither Raman nor infrared", "gruneisen_parameter": 1.91, "slope_cm-1_per_GPa": 4.2, "kinetic_energy_and_motion": "Al 85%"}, {"frequency_cm-1": 215, "symmetry": "Eg", "allowed_in": "Raman", "gruneisen_parameter": 1.73, "slope_cm-1_per_GPa": 4.0, "kinetic_energy_and_motion": "Al 100%"}, {"frequency_cm-1": 216, "symmetry": "T1u", "allowed_in": "infrared", "gruneisen_parameter": 1.87, "slope_cm-1_per_GPa": 4.3, "kinetic_energy_and_motion": "Al 88%"}, {"frequency_cm-1": 222, "symmetry": "Eu", "allowed_in": "neither Raman nor infrared", "gruneisen_parameter": 1.83, "slope_cm-1_per_GPa": 4.4, "kinetic_energy_and_motion": "Al 59%, Cr 41%"}, {"frequency_cm-1": 223, "symmetry": "T1u", "allowed_in": "infrared", "gruneisen_parameter": 1.69, "slope_cm-1_per_GPa": 4.0, "kinetic_energy_and_motion": "Cr 70%, Al 30%"}, {"frequency_cm-1": 231, "symmetry": "T2g", "allowed_in": "Raman", "gruneisen_parameter": 1.96, "slope_cm-1_per_GPa": 4.8, "kinetic_energy_and_motion": "Al 98%"}, {"frequency_cm-1": 237, "symmetry": "A2u", "allowed_in": "neither Raman nor infrared", "gruneisen_parameter": 1.6, "slope_cm-1_per_GPa": 4.1, "kinetic_energy_and_motion": "Al 100%"}, {"frequency_cm-1": 238, "symmetry": "T1u", "allowed_in": "infrared", "gruneisen_parameter": 1.55, "slope_cm-1_per_GPa": 4.0, "kinetic_energy_and_motion": "Al 80%, Cr 20%"}, {"frequency_cm-1": 247, "symmetry": "T1g", "allowed_in": "neither Raman nor infrared", "gruneisen_parameter": 1.71, "slope_cm-1_per_GPa": 4.5, "kinetic_energy_and_motion": "Al 100%"}, {"frequency_cm-1": 254, "symmetry": "T2u", "allowed_in": "neither Raman nor infrared", "gruneisen_parameter": 1.58, "slope_cm-1_per_GPa": 4.3, "kinetic_energy_and_motion": "Al 99%"}, {"frequency_cm-1": 255, "symmetry": "T1u", "allowed_in": "infrared", "gruneisen_parameter": 1.74, "slope_cm-1_per_GPa": 4.8, "kinetic_energy_and_motion": "Al 90%"}, {"frequency_cm-1": 259, "symmetry": "T2g", "allowed_in": "Raman", "gruneisen_parameter": 1.7, "slope_cm-1_per_GPa": 4.7, "kinetic_energy_and_motion": "Al 98%"}, {"frequency_cm-1": 261, "symmetry": "T1g", "allowed_in": "neither Raman nor infrared", "gruneisen_parameter": 1.57, "slope_cm-1_per_GPa": 4.4, "kinetic_energy_and_motion": "Al 100%"}, {"frequency_cm-1": 264, "symmetry": "T1u", "allowed_in": "infrared", "gruneisen_parameter": 1.63, "slope_cm-1_per_GPa": 4.6, "kinetic_energy_and_motion": "Al 73%, Cr 26%"}, {"frequency_cm-1": 270, "symmetry": "A2u", "allowed_in": "neither Raman nor infrared", "gruneisen_parameter": 1.86, "slope_cm-1_per_GPa": 5.4, "kinetic_energy_and_motion": "Al 89%"}, {"frequency_cm-1": 272, "symmetry": "A1g", "allowed_in": "Raman", "gruneisen_parameter": 1.99, "slope_cm-1_per_GPa": 5.8, "kinetic_energy_and_motion": "Al 100%"}, {"frequency_cm-1": 280, "symmetry": "A2u", "allowed_in": "neither Raman nor infrared", "gruneisen_parameter": 1.53, "slope_cm-1_per_GPa": 4.6, "kinetic_energy_and_motion": "Cr 51%, Al 49%"}, {"frequency_cm-1": 286, "symmetry": "Eg", "allowed_in": "Raman", "gruneisen_parameter": 1.73, "slope_cm-1_per_GPa": 5.3, "kinetic_energy_and_motion": "Al 100%"}, {"frequency_cm-1": 287, "symmetry": "T2u", "allowed_in": "neither Raman nor infrared", "gruneisen_parameter": 1.87, "slope_cm-1_per_GPa": 5.8, "kinetic_energy_and_motion": "Al 99%"}, {"frequency_cm-1": 292, "symmetry": "T1u", "allowed_in": "infrared", "gruneisen_parameter": 1.69, "slope_cm-1_per_GPa": 5.3, "kinetic_energy_and_motion": "Al 99%"}, {"frequency_cm-1": 300, "symmetry": "Eu", "allowed_in": "neither Raman nor infrared", "gruneisen_parameter": 1.79, "slope_cm-1_per_GPa": 5.8, "kinetic_energy_and_motion": "Al 97%"}, {"frequency_cm-1": 302, "symmetry": "A2u", "allowed_in": "neither Raman nor infrared", "gruneisen_parameter": 1.74, "slope_cm-1_per_GPa": 5.7, "kinetic_energy_and_motion": "Al 63%, Cr 37%"}, {"frequency_cm-1": 309, "symmetry": "T2g", "allowed_in": "Raman", "gruneisen_parameter": 1.68, "slope_cm-1_per_GPa": 5.6, "kinetic_energy_and_motion": "Al 100%"}, {"frequency_cm-1": 313, "symmetry": "Eu", "allowed_in": "neither Raman nor infrared", "gruneisen_parameter": 1.77, "slope_cm-1_per_GPa": 6.0, "kinetic_energy_and_motion": "Al 99%"}, {"frequency_cm-1": 316, "symmetry": "A1g", "allowed_in": "Raman", "gruneisen_parameter": 1.94, "slope_cm-1_per_GPa": 6.6, "kinetic_energy_and_motion": "Al 100%"}, {"frequency_cm-1": 320, "symmetry": "T1u", "allowed_in": "infrared", "gruneisen_parameter": 1.72, "slope_cm-1_per_GPa": 5.9, "kinetic_energy_and_motion": "Al 85%"}, {"frequency_cm-1": 326, "symmetry": "T2g", "allowed_in": "Raman", "gruneisen_parameter": 1.76, "slope_cm-1_per_GPa": 6.2, "kinetic_energy_and_motion": "Al 100%"}, {"frequency_cm-1": 333, "symmetry": "T2g", "allowed_in": "Raman", "gruneisen_parameter": 1.67, "slope_cm-1_per_GPa": 6.0, "kinetic_energy_and_motion": "Al 100%"}, {"frequency_cm-1": 335, "symmetry": "Eg", "allowed_in": "Raman", "gruneisen_parameter": 1.71, "slope_cm-1_per_GPa": 6.2, "kinetic_energy_and_motion": "Al 100%"}, {"frequency_cm-1": 357, "symmetry": "T1g", "allowed_in": "neither Raman nor infrared", "gruneisen_parameter": 1.39, "slope_cm-1_per_GPa": 5.3, "kinetic_energy_and_motion": "Al 100%"}, {"frequency_cm-1": 364, "symmetry": "T1u", "allowed_in": "infrared", "gruneisen_parameter": 1.76, "slope_cm-1_per_GPa": 6.8, "kinetic_energy_and_motion": "Al 99%"}, {"frequency_cm-1": 378, "symmetry": "T2u", "allowed_in": "neither Raman nor infrared", "gruneisen_parameter": 1.48, "slope_cm-1_per_GPa": 6.0, "kinetic_energy_and_motion": "Al 88%"}, {"frequency_cm-1": 386, "symmetry": "A1g", "allowed_in": "Raman", "gruneisen_parameter": 1.65, "slope_cm-1_per_GPa": 6.8, "kinetic_energy_and_motion": "Al 100%"}, {"frequency_cm-1": 387, "symmetry": "A2u", "allowed_in": "neither Raman nor infrared", "gruneisen_parameter": 1.7, "slope_cm-1_per_GPa": 7.1, "kinetic_energy_and_motion": "Al 100%"}, {"frequency_cm-1": 406, "symmetry": "T2g", "allowed_in": "Raman", "gruneisen_parameter": 1.52, "slope_cm-1_per_GPa": 6.6, "kinetic_energy_and_motion": "Al 100%"}, {"frequency_cm-1": 422, "symmetry": "T1u", "allowed_in": "infrared", "gruneisen_parameter": 1.55, "slope_cm-1_per_GPa": 7.0, "kinetic_energy_and_motion": "Al 78%, Cr 22%"}], "bulk_modulus_GPa": 93}, "structure": {"origin_choice": 2, "cell": {"a": 14.351}, "sites": [["Y", "8a", 0.125, 0.125, 0.125], ["Cr", "16d", 0.5, 0.5, 0.5], ["Al", "16c", 0, 0, 0], ["Al", "48f", 0.4885, 0.125, 0.125], ["Al", "96g", 0.0584, 0.0584, 0.3264]], "relaxed_in": "r²SCAN", "starting_structure": "a calculated one from the Materials Project"}, "ground_state": {"method": "r²SCAN", "program": "dft", "energy_above_hull_meV_per_atom": 10, "magnetic_order": "ferromagnetic"}, "notes_on_the_results": {"notes": ["If it's really a metal, free electrons largely hide the infrared lines.", "A separate calculation of its harmonic spectrum, by frozen waves, found no imaginary mode at its own wavevectors."]}, "run_times": {"this_property": ["r²SCAN relaxation in a fixed cell, 3 runs (46 atoms, 5×5×5 k-mesh, spin-polarised, 3 steps): 30 to 35 s each on 16 vCPUs (AMD EPYC), summing to 97 s.", "r²SCAN finite-difference Γ-point phonons with their ground state, 3 runs (46 atoms, 5×5×5 k-mesh, spin-polarised): 16 to 20 min each on 16 vCPUs (AMD EPYC), summing to 54 min.", "Together these used 15 vCPU-hours."]}}